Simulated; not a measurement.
{"formula": "K2CaThS4", "space_group": "P2/m", "property": "refractive index and optical absorption", "method": {"name": "r²SCAN+rVV10 by independent particles, moved to HSE06's gap, without excitons, local fields, phonons or spin–orbit coupling", "program": "dft", "known_error": "In our tests on 54 crystals with direct gaps over 1.2 eV, it missed the refractive index measured below the gap by 3% on average, while Abbe numbers were about a quarter too high, and absorption near the edge was often only half the measured."}, "notes": ["The onsets share the error of HSE06's gap. In our tests on 150 semiconductors to which it gave 1 to 4 eV, HSE06 missed the measured gap by 0.3 eV on average, and was up to about 1 eV too narrow in ionic ones.", "The remaining notes are on the crystal's structure and ground state.", "The gap in r²SCAN+rVV10 is typically 20 to 30% too narrow, by our tests."], "structure": {"cell": {"a": 7.136, "b": 4.186, "c": 7.645, "beta": 108.24}, "sites": [["K", "1a", 0, 0, 0], ["K", "1e", 0.5, 0.5, 0], ["Ca", "1f", 0, 0.5, 0.5], ["Th", "1g", 0.5, 0, 0.5], ["S", "2m", 0.2451, 0, 0.7065], ["S", "2n", 0.2703, 0.5, 0.2907]], "relaxed_in": "r²SCAN+rVV10", "starting_structure": "a calculated one from the Alexandria database"}, "values": {"refractive_index_at_long_wavelengths": 2.11, "electronic_permittivity": 4.44, "refractive_index_at_589_nm": 2.2, "refractive_index_at_589_nm_by_polarisation": {"at 34° from c": 2.12, "along b": 2.23, "at 16° from a": 2.24}, "birefringence_at_long_wavelengths": 0.102, "birefringence_at_589_nm": 0.124, "abbe_number": 16, "onset_of_direct_absorption_at_1_per_μm_eV": 3.77, "onset_above_band_gap_eV": 0.53, "onset_of_direct_absorption_at_10_per_μm_eV": 4.17, "direct_absorption_at_589_nm_per_μm": 0, "efficiency_of_an_ideal_solar_cell_0.5_μm_thick_by_direct_absorption_percent": 0.8}, "ground_state": {"method": "r²SCAN+rVV10", "program": "dft", "energy_above_hull_meV_per_atom": 10, "magnetic_order": "none"}, "notes_on_the_results": {"notes": ["Every transition is moved up by 0.53 eV, which makes the least direct gap 3.29 eV, as in HSE06. The band gap in HSE06 is 3.24 eV, and without phonons nothing is absorbed between the two.", "The transition across r²SCAN+rVV10's least direct gap, at Γ, is weak: its Kane energy 2|p|²/m is 0.10 eV, as a mean over polarisations. That is summed over the 2 transitions within about 0.03 eV of the lowest. The first transition at that point whose mean Kane energy is 1 eV or more lies 0.72 eV higher.", "Direct absorption that is under 1 per μm, but can still matter in a thick piece, begins at the least direct gap of 3.29 eV.", "Some polarisation reaches 1 per μm at 3.44 eV, and at 4.14 eV all of them do, a spread of 0.70 eV. The first polarisation lies at 49° from a and the last at 21° from c, 80° apart. In between, the strongest absorption falls back to 0.94 per μm, at 3.63 eV.", "Up to 10 eV, the mean ε₂, smoothed by 0.1 eV, has peaks of 4.4 at 4.5 eV, 6.4 at 5.4 eV and 6.0 at 8.1 eV."]}, "run_times": {"this_property": ["HSE06 single point with band energies (8 atoms, 48 k-points, bands at 6 k-points): 17 s on 16 vCPUs (Intel Xeon).", "r²SCAN+rVV10 single point with independent-particle optics (8 atoms, 80 k-points, 89 bands, k·p interpolation between the k-points): 49 s on 4 vCPUs (Intel Xeon).", "r²SCAN+rVV10 single point with independent-particle optics (8 atoms, 80 k-points, 1 k-point for the optics, 35 empty bands): 20 s on 4 vCPUs (AMD EPYC).", "Together these used 9.1 vCPU-minutes."]}}